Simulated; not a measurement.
{"formula": "Cs2NpSnS4", "space_group": "P2/m", "property": "effective masses", "method": {"name": "r²SCAN+rVV10 without spin–orbit coupling or phonons, as the bare bands' conductivity masses, averaged over each edge's carriers at 300 K", "program": "The DFT code and BoltzTraP2 26.3.1", "known_error": "We have no test on magnets or on bands as narrow as its electrons', whose masses depend strongly on the functional, and whose real carriers often hop as small polarons."}, "notes": ["A carrier's mass is the harmonic mean over directions.", "The distance to the next band is the least at one k-point, among the states within 0.1 eV of the edge.", "The moments are held in their order, which a real crystal may have lost at 300 K. Another order, even of nearly the same energy, can halve or double a heavy mass.", "In reality an actinide's 5f bands are much changed by spin–orbit coupling and by correlation, which are left out, so the figures for any edge that is made of them are only a rough guide.", "The remaining notes are on the crystal's structure and ground state.", "A partly filled 5f shell has several states in r²SCAN, and a calculation can end in one that is up to 0.1 eV per atom above the lowest, with another gap and another ranking of the magnetic orders.", "The ground state's moments on neptunium are the spins alone, without the orbital moments that spin–orbit coupling brings. The real moments on neptunium, and their order, may be quite different, or they may vanish.", "r²SCAN puts the filled 5f levels of neptunium too high and the empty ones too low, so the real gap may be much wider than r²SCAN's.", "r²SCAN+rVV10 can choose the wrong magnetic order, or give one to a crystal that really has none."], "caution": "Some of these results are doubtful; see the notes after them.", "values": {"electron_mass_mₑ": 6.8, "electron_masses_by_direction_mₑ": {"along b": 3.3, "along [10−1]": 12, "at 8° from [101]": 19}, "electron_density_of_states_mass_mₑ": 7.7, "effective_density_of_conduction_states_at_300_K_per_cm3": 5.4e+20, "distance_to_the_next_conduction_band_of_its_spin_eV": 0.02, "hole_mass_mₑ": 0.71, "hole_masses_by_direction_mₑ": {"at 5° from a": 0.38, "along b": 0.92, "at 5° from the normal to the ab plane": 2.1}, "hole_density_of_states_mass_mₑ": 0.84, "effective_density_of_valence_states_at_300_K_per_cm3": 1.9e+19, "distance_to_the_next_valence_band_of_its_spin_eV": 0.52}, "structure": {"cell": {"a": 7.315, "b": 4.149, "c": 8.224, "beta": 106.35}, "sites": [["Cs", "1a", 0, 0, 0], ["Cs", "1e", 0.5, 0.5, 0], ["Np", "1f", 0, 0.5, 0.5], ["Sn", "1g", 0.5, 0, 0.5], ["S", "2m", 0.2135, 0, 0.6816], ["S", "2n", 0.2497, 0.5, 0.3173]], "relaxed_in": "r²SCAN+rVV10", "starting_structure": "a calculated one from the Alexandria database"}, "ground_state": {"method": "r²SCAN+rVV10", "program": "dft", "energy_above_hull_meV_per_atom": 48, "magnetic_order": "antiferromagnetic"}, "notes_on_the_results": {"notes": ["The gap of these bands, 0.59 eV, is well under HSE06's, 1.28, so their edges may be other states than the real ones, or have other shapes.", "The magnetic cell is twice as large as the crystal's primitive cell. That folds the bands, so the next band can be the same one, brought from another wavevector."]}, "run_times": {"this_property": ["r²SCAN+rVV10 single point with band energies, 7 runs (16 atoms, 84 k-points, spin-polarised): from 61 s (bands at 1 k-point) to 4.8 min (bands at 320 k-points) on 16 vCPUs, summing to 15 min.", "BoltzTraP2, band interpolation and Boltzmann transport (16 atoms, 10 bands, 610 irreducible k-points): 18 s on 4 vCPUs (AMD EPYC).", "Together these used 3.9 vCPU-hours."]}}